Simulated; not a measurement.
{"formula": "Ag3SeF", "space_group": "R3", "property": "band gap under pressure", "method": {"name": "r²SCAN, from cells of slightly less and more volume with the shape and atoms relaxed, at 0 K", "program": "dft", "known_error": "In our tests of r²SCAN on nine mostly stiff crystals without moments, the gap's dE/d ln V was on average 1.0 eV from the measured one and its dE/dP 7 meV per GPa, though a soft crystal's error per GPa can be many times that."}, "notes": ["The remaining notes are on the crystal's structure and ground state.", "r²SCAN puts Cu's and Ag's filled d levels too high, so such a compound's gap is typically 0.6 to 1.1 eV too narrow, and can close."], "caution": "Some of these results are doubtful; see the notes after them.", "structure": {"cell": {"a": 6.363, "c": 8.648}, "sites": [["Ag", "9b", 0.0249, 0.2753, 0], ["Se", "3a", 0, 0, 0.7688], ["F", "3a", 0, 0, 0.3566]], "relaxed_in": "r²SCAN", "starting_structure": "a calculated one, made by putting other elements into a structure from the Materials Project or the Crystallography Open Database and relaxing it with the learned potential PET-OMat"}, "values": {"gap_slope_with_pressure_meV_per_GPa": -2.9, "gap_slope_with_log_volume_eV": 0.12, "least_direct_gap_slope_with_log_volume_eV": -2.79, "hydrostatic_bulk_modulus_GPa": 41.0}, "ground_state": {"method": "r²SCAN", "program": "dft", "energy_above_hull_meV_per_atom": 42, "band_gap_eV": 0.63, "magnetic_order": "none"}, "notes_on_the_results": {"notes": ["With 2% less and more volume (steps of 0.02 in ln V), and the shape and atoms relaxed, the pressure changes by +0.87 and −0.77 GPa, which is a bulk modulus of 41.0 GPa. Each 1% of volume changes a by 0.10% and c by 0.79%.", "The r²SCAN gap changes by −2 meV when squeezed and by +3 meV when stretched, so dE/d ln V is 0.12 eV and dE/dP is −2.9 meV per GPa.", "The least direct gap changes by +58 meV when squeezed and by −54 meV when stretched, so its dE/d ln V is −2.79 eV and its dE/dP is 67.9 meV per GPa.", "A slope of under 1 eV in the volume is within the method's error, so even its sign is unsure.", "The remaining notes are on the crystal's structure and ground state.", "The crystal lies 42 meV per atom above another structure of this formula, one from OQMD in space group P2_1/c."]}, "run_times": {"this_property": ["r²SCAN relaxation in a fixed cell, 5 runs (5 atoms, 432 k-points): from 5 s (2 steps) to 11 s (6 steps) on 16 vCPUs, summing to 36 s.", "r²SCAN single point with band energies, 3 runs (5 atoms, 250 k-points, bands at 55 k-points): 15 s each on 4 vCPUs (Intel Xeon), summing to 45 s.", "Together these used 13 vCPU-minutes."]}}